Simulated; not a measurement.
{"property": "core-level binding energies and their shifts (XPS)", "surface": "Ru(0001), with a full layer of H in fcc hollows", "species": "PH3 (phosphine), adsorbed whole. Its P is bonded to 1 Ru of the surface.", "structure_from": "r²SCAN+rVV10 in our DFT code relaxed it, after a search with a learned potential. It's the lowest structure found in which the adsorbate stays whole, and its reactions, which may lead lower, weren't searched for. In that functional it lies at -0.64 eV from the clean slab and the free adsorbate.", "series": ["Core levels after adsorption of the hydrides of Si, P, S and Cl on Ru(0001), with a full layer of H in fcc hollows, changing the element", "Core levels after adsorption of the hydrides of group 15 on Ru(0001), with a full layer of H in fcc hollows, changing the element", "Core levels after adsorption of the compounds MH3 on Ru(0001), with a full layer of H in fcc hollows, changing the central atom M", "Core levels after adsorption of PH3 on Ru(0001), changing how the surface is ended"], "slab": "The slab was cut from the bulk crystal, with 4 atomic layers. The lowest 2 are held at the bulk's places. Here its cell has 64 Ru, 19 H and P in all, on 1.01 nm², which makes 0.99 of the added species per nm².", "definition": "A binding energy is the energy that takes one electron out of that atom's core shell, with the other electrons relaxed and the nuclei held, as in the main line of an X-ray photoelectron spectrum (XPS). It counts from the Fermi level. For a shift from a gas, the clean face's work function is added. A shift is this line less the other, so that a positive one is a higher binding energy. Its initial-state part is the change in the depth of the shell's Kohn–Sham level without a hole, and its final-state part is the rest, which is negative where the hole is better screened. Satellites, multiplets and vibrations are left out.", "method": "Plane-wave PAW DFT in VASP 6.6.1, in r²SCAN, RPBE and PBEsol, all on that one structure, with a cutoff of 450 eV, real-space projectors, Gaussian smearing of 0.15 eV, a shifted 3×3 mesh, and the Coulomb kernel cut off across the vacuum. The PAW files are Ru, H and P_GW. Each energy is the difference of two self-consistent total energies, with and without the hole (ΔSCF). The hole is spherical and has no spin, and the rest of the core is frozen. The runs have no spin. The electron goes to the Fermi level. Our own classical correction, for a charge and its mirror image with the calculated dipole, takes out the repulsion of the hole's periodic images. Charges are Bader's, from critic2, and count the hole's own. They're only a rough guide to a shift, since a hole makes its atom's basin swell, and the border between two atoms of one element moves easily. So a species' gain of Bader electrons overstates what the hole draws from the slab, most of all where its atom is bonded to the surface. A bond here is a distance within about 0.4 Å of the sum of two covalent radii.", "scale": "The calculation gives only differences, so each functional is made to match one measured line of each element, which no shift depends on: P 2p3/2 at 137.04 eV in PH3 gas (our estimate from the 136.87 eV of Perry et al., 1974, on a later calibration); Ru 3d5/2 at 280 eV from the Fermi level in ruthenium (as given by the X-Ray Data Booklet).", "known_errors": "Our lab check was on faces of metals, clean and with atoms or small molecules. r²SCAN missed 19 measured shifts of the substrate's own top atoms by 0.07 eV on average, or 20% of their mean size (RPBE by 0.06 eV and PBEsol by 0.06 eV), and by 0.1 at most, and had the right sign in 15 of the 15 of 0.2 eV or more. It missed 34 binding energies by 0.20 eV on average, or 0.05% (RPBE by 0.26 eV and PBEsol by 0.27 eV), and by 0.7 at most. In a change of those from one species or surface to another it missed by 0.29 eV, or 23% of the changes' mean size. That met our own marks. It had no case like this one, with such a species on this sort of substrate, so these values' errors may be larger. On the molecules by which we chose the PAW files, r²SCAN's shifts differed on average from those of all-electron PySCF, whose whole core relaxes, by 0.25 eV for P (7%; 6 molecules; 0.10 eV in the final-state part alone) and 0.34 eV for Ru (5%; 3 molecules; 0.07 eV in the final-state part alone). In tests on Al, Cu or Ru, a line moved by 0.02 eV on average and 0.07 at most with the holes twice as far apart, at the same coverage (6 holes, in PBEsol); by 0.01 eV on average and 0.02 at most with a finer k-mesh (6 holes, in PBEsol); by 0.04 eV on average and 0.14 at most with a cutoff of 600 eV and exact projectors (6 holes, in r²SCAN). At the top of a tall species the holes' distance moved one by 0.11 eV. No thicker slab of a metal was tested. No shift of a surface species from a free molecule was checked against measurements, and such a one also has the error of the face's vacuum level. The lines are for this coverage, and include the field of the species in the other cells. In three PBEsol tests outside metals, a quarter of the coverage moved a line by 0.14 to 0.37 eV, or 14 to 27% of the species' change to the vacuum level. A line also depends on its structure: bonds 0.02 Å shorter moved one molecule's Hf 4f by 0.22 eV.", "substrate": {"about": "Its own lines are of a hole in a supercell of 96 atoms of the bulk crystal, at the slab's calculated lattice. The scales' crystals have lattices of their own, so even a pure metal's line can differ a little from the one that sets its scale.", "binding_energy_eV": {"Ru 3d5/2": {"r²SCAN": 279.99, "RPBE": 280.0, "PBEsol": 279.99}}, "clean_face's_work_function_eV": {"r²SCAN": 5.0, "RPBE": 4.84, "PBEsol": 5.03}, "work_function_with_the_species_in_r²SCAN_eV": 4.18}, "lines": [{"line": "P 2p3/2", "atom": "P1", "which_is": "P in PH3, bonded to 3 H, and to Ru of the surface", "atoms_like_it_with_itself": 1, "bond_lengths_ang": {"H": [1.41, 1.41, 1.41], "surface Ru": [2.29]}, "height_over_the_clean_face's_outermost_heavy_atom_ang": 2.6, "binding_energy_eV": {"r²SCAN": 131.1, "RPBE": 131.06, "PBEsol": 131.0}, "shifts": [{"from": "free PH3's P bonded to 3 H", "eV": {"r²SCAN": -0.93, "RPBE": -1.14, "PBEsol": -1.01}, "initial-state_part_in_r²SCAN_eV": 2.3, "final-state_part_in_r²SCAN_eV": -3.23}], "in_r²SCAN": {"bader_charge_without_and_with_the_hole_e": [1.68, 0.36], "species'_gain_of_bader_electrons_with_the_hole": 0.75, "correction_for_the_hole's_images_already_included_eV": -0.03}}, {"line": "Ru 3d5/2", "atom": "Ru2", "which_is": "surface Ru bonded to 3 H and 9 Ru, and to P of the species", "atoms_like_it_with_itself": 1, "bond_lengths_ang": {"H": [1.83, 1.84, 1.84], "Ru": "2.74 to 2.86", "species P": [2.29]}, "height_over_the_clean_face's_outermost_heavy_atom_ang": 0.3, "binding_energy_eV": {"r²SCAN": 280.01, "RPBE": 280.01, "PBEsol": 279.96}, "shifts": [{"from": "the substrate's own line", "eV": {"r²SCAN": 0.02, "RPBE": 0.01, "PBEsol": -0.03}, "initial-state_part_in_r²SCAN_eV": -0.08, "final-state_part_in_r²SCAN_eV": 0.1}], "in_r²SCAN": {"bader_charge_without_and_with_the_hole_e": [0.16, -0.15], "correction_for_the_hole's_images_already_included_eV": 0.0}}], "agreement_of_the_functionals": {"shifts_whose_sign_they_agree_on": 1, "shifts_whose_sign_they_disagree_on": 0, "other_shifts_within_0.1_eV_of_zero_in_one_or_more": 1, "their_mean_span": "0.13 eV, or 27% of the shifts' mean size"}, "clean_face's_top_atoms'_binding_energies_in_r²SCAN_eV": ["Ru bonded to 3 H and 9 Ru, 0.0 Å deep: 279.77", "Ru bonded to 12 Ru, 2.1 Å deep: 280.10"], "structure": {"about": "In Å, with z along the outward normal. The atoms with lines are numbered, and the rest of the species and the slab's nearest atoms follow.", "cell_ang": [[10.788, 0.0, 0.0], [-5.394, 9.343, 0.0], [0.0, 0.0, 20.0]], "atoms": ["P1 0.00 0.00 0.00", "Ru2 0.01 -0.01 -2.29", "H -1.08 0.62 0.66", "H 0.00 -1.25 0.66", "H 1.08 0.63 0.66", "H 1.47 -0.85 -1.58", "H -1.46 -0.85 -1.59", "H 0.01 1.69 -1.59", "Ru -1.36 2.35 -2.61", "Ru 1.37 -2.36 -2.61", "Ru 2.73 0.00 -2.61", "Ru 1.37 2.35 -2.61", "Ru -2.72 0.00 -2.61", "Ru -1.35 -2.37 -2.61", "Ru -1.34 0.77 -4.70", "Ru 0.01 -1.55 -4.70", "Ru 1.35 0.77 -4.70", "H -2.69 1.55 -1.56", "H 0.01 -3.12 -1.56", "H 2.70 1.55 -1.56"]}, "run_times": ["the ground state of a slab in VASP, in PBEsol and then RPBE and then r²SCAN (84 atoms): 859 s on 16 vCPUs (Intel Xeon).", "a core hole of a slab in VASP, in PBEsol and then RPBE and then r²SCAN, 2 runs (84 atoms): 1,413 to 1,416 s each on 16 vCPUs (AMD EPYC, Intel Xeon)."]}